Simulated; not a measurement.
{"formula": "Sc4Ni3Pt2", "space_group": "C2/m", "property": "relaxed structure and formation energy", "method": {"name": "r²SCAN", "program": "dft", "known_error": "On alloys and other crystals with few anions or none in our tests, it missed measured formation enthalpies by 0.05 eV per atom and volumes by 1.5% on average. Its competing phases and elements may have used any of our builds. Put on one zero, their energies agreed within 0.13 meV per atom in nine of ten, but about one magnetic run in fifty ended in another state."}, "notes": ["A learned potential took the relaxation's first steps, and DFT finished it. No distortion of lower symmetry was looked for, except any that an order of spins or orbitals brings, so the crystal may be unstable against one.", "The values with spin–orbit coupling rest on a further run, with no atom moved. All the others leave it out.", "The hull is built from a list of measured and predicted phases of these elements, in the same method. Most of those were relaxed by a learned potential and then loosely by DFT, which in a few left the potential's cell as it was.", "In our tests the cohesive energies of 22 transition metals missed by 0.4 eV per atom on average, and a compound carries its elements' errors in proportion.", "The states at the Fermi level are averaged over about 0.1 eV.", "A label such as Sc1 counts that element's sites, in the structure's order.", "The formation energy is relative to hcp Sc (ferromagnetic in r²SCAN, unlike the real metal; the moments lower that metal by about 40 meV per Sc atom), ferromagnetic fcc Ni and fcc Pt.", "Our list of phases has no other structure of this formula, so none was compared."], "values": {"formation_energy_eV_per_atom": -0.781, "energy_above_hull_meV_per_atom": 77, "cohesive_energy_eV_per_atom": 5.38, "band_gap_eV": 0.0, "states_at_fermi_level_per_eV_per_atom": 0.61, "unenhanced_sommerfeld_coefficient_mJ_per_K2_per_mol_of_atoms": 1.44, "density_g_per_cm3": 8.48, "volume_Å3_per_atom": 16.24, "magnetic_order": "none", "formation_energy_with_spin_orbit_eV_per_atom": -0.776, "band_gap_with_spin_orbit_eV": 0.0, "states_at_fermi_level_with_spin_orbit_per_eV_per_atom": 0.6, "dimensions_of_bonding": 3, "is_polar": false, "nearest_neighbours_Å": {"Ni–Ni": 2.31, "Ni–Pt": 2.57, "Sc–Ni": 2.57, "Sc–Pt": 2.69}, "neighbours": {"Sc1": "5 Ni (2 at 2.57, 1 at 2.65 and 2 at 2.67 Å), 4 Pt (2 at 2.83, 1 at 3.04 and 1 at 3.34 Å) and 5 Sc (1 at 3.13, 2 at 3.23 and 2 at 3.25 Å)", "Sc2": "4 Pt (1 at 2.69, 1 at 2.74 and 2 at 2.87 Å), 5 Ni (1 at 2.90, 2 at 2.91 and 2 at 3.05 Å) and 6 Sc at 3.13 to 3.38 Å", "Ni1": "8 Sc (2 at 2.65, 2 at 2.90 and 4 at 2.91 Å) and 6 Pt (4 at 3.18 and 2 at 3.29 Å)", "Ni2": "2 Ni at 2.31 and 2.44 Å, 2 Pt at 2.57 Å and 6 Sc (2 at 2.57, 2 at 2.67 and 2 at 3.05 Å)", "Pt": "5 Ni (2 at 2.57, 2 at 3.18 and 1 at 3.29 Å) and 8 Sc at 2.69 to 3.34 Å"}, "lowest_mixture_of_other_formulas": [{"formula": "ScNi2", "space_group": "Fd-3m", "share_of_atoms": 0.5, "formation_energy_eV_per_atom": -0.488, "structure_is_from": "the Materials Project"}, {"formula": "Sc3Pt2", "space_group": "P-3m1", "share_of_atoms": 0.278, "formation_energy_eV_per_atom": -1.157, "structure_is_from": "OQMD"}, {"formula": "ScPt", "space_group": "Cmcm", "share_of_atoms": 0.222, "formation_energy_eV_per_atom": -1.32, "structure_is_from": "OQMD"}], "energy_above_that_mixture_meV_per_atom": 77}, "structure": {"cell": {"a": 8.192, "b": 4.748, "c": 8.418, "beta": 116.8}, "sites": [["Sc", "4i", 0.1716, 0, 0.3523], ["Sc", "4i", 0.3935, 0, 0.1314], ["Ni", "2a", 0, 0, 0], ["Ni", "4h", 0, 0.2568, 0.5], ["Pt", "4i", 0.2395, 0, 0.7743]], "relaxed_in": "r²SCAN", "before_relaxation": {"source": "a calculated one from the Alexandria database", "space_group": "C2/m", "cell": {"a": 8.268, "b": 4.793, "c": 8.46, "beta": 116.86}, "sites": [["Sc", "4i", 0.1712, 0, 0.3522], ["Sc", "4i", 0.3932, 0, 0.1319], ["Ni", "2a", 0, 0, 0], ["Ni", "4h", 0, 0.2578, 0.5], ["Pt", "4i", 0.2412, 0, 0.7747]]}}, "notes_on_the_results": {"notes": ["The ScPt in the mixture lies 15 meV per atom below a measured form, which is in space group Pm-3m (COD 1523662).", "No lower state came from starting with parallel or opposed spins."]}, "run_times": {"relaxation_and_ground_state": ["The learned potential PET-OMat, first guess at the structure, which DFT may not use (9 atoms): 8 s on 4 vCPUs (AMD EPYC).", "r²SCAN single point, 3 runs (9 atoms): from 18 s (240 k-points, light settings) to 31 s (64 k-points, spin-polarised) on 4 vCPUs (Intel Xeon), summing to 70 s.", "r²SCAN single point, 8 runs: from 14 s (9 atoms, 240 k-points, spin-polarised, light settings) to 59 s (18 atoms, 120 k-points, spin-polarised, light settings) on 16 vCPUs (Intel Xeon), summing to 4.0 min.", "r²SCAN relaxation (9 atoms, 288 k-points, 5 steps): 17 s on 16 vCPUs (Intel Xeon).", "r²SCAN single point with band energies (9 atoms, 300 k-points, bands at 414 k-points): 23 s on 16 vCPUs (Intel Xeon).", "r²SCAN single point with density of states (9 atoms, 120 k-points, 960-point k-mesh for the density of states): 9 s on 16 vCPUs (Intel Xeon).", "r²SCAN+SOC single point with density of states (9 atoms, 120 k-points, 960-point k-mesh for the density of states): 38 s on 16 vCPUs (Intel Xeon).", "Together these used 93 vCPU-minutes."]}}